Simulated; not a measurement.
{"formula": "Ba2AmRuO6", "space_group": "Fm-3m", "property": "relaxed structure and formation energy", "method": {"name": "r²SCAN", "program": "dft", "known_error": "On compounds of Pa to Cm in our tests, with or without rVV10, it missed over 50 measured formation enthalpies by 0.07 to 0.08 eV per atom and 147 volumes by 2.2% on average."}, "notes": ["DFT took every step of the relaxation. No distortion of lower symmetry was looked for, except any that an order of spins or orbitals brings, so the crystal may be unstable against one.", "The values with spin–orbit coupling rest on a further run, with no atom moved and the spins started along c. All the others leave it out. With Pa to Cm we haven't tested the coupling's effect on the formation energy against measurement, and it can differ much between functionals and between programs.", "The hull is built from a list of measured and predicted phases of these elements, in the same method. Most of those were relaxed by a learned potential and then loosely by DFT, which in a few left the potential's cell as it was.", "In our tests the cohesive energies of 22 transition metals missed by 0.4 eV per atom on average, and a compound carries its elements' errors in proportion.", "In our tests the cohesive energies of Th to Cm missed by up to 1 eV per atom.", "The density takes Am's mass number as 243.", "The states at the Fermi level are averaged over about 0.1 eV.", "Nearly all the compounds of Am from which the hull is built are copies of like elements' compounds, so a missing competing phase is likelier than usual.", "A partly filled 5f shell has several states in r²SCAN, and a calculation can end in one that is up to 0.1 eV per atom above the lowest, with another gap and another ranking of the magnetic orders. In our tests against measurement, r²SCAN bound trivalent americium too weakly, by about 0.8 eV for each Am atom, and tetravalent by 0.4. So it can make americium divalent where it really isn't.", "The moments on americium are the spins alone, without the orbital moment. In trivalent americium, the usual kind, the orbital moment cancels the spin, so americium may really have no moment.", "Americium has no stable isotope, so this crystal is radioactive.", "Without a U, r²SCAN can turn an insulating oxide or halide with moments into a metal.", "The magnetic orders were compared without spin–orbit coupling, which is strong on Ru, and can change which is lowest.", "r²SCAN can give a metal moments that are too large, or that the real one lacks, and can choose the wrong order."], "caution": "Some of these results are doubtful; see the notes after them.", "values": {"formation_energy_eV_per_atom": -2.582, "energy_above_hull_meV_per_atom": 0, "cohesive_energy_eV_per_atom": 5.55, "band_gap_eV": 0.0, "states_at_fermi_level_per_eV_per_atom": 0.19, "unenhanced_sommerfeld_coefficient_mJ_per_K2_per_mol_of_atoms": 0.46, "density_g_per_cm3": 7.98, "volume_Å3_per_atom": 14.88, "magnetic_order": "ferrimagnetic", "kind_of_order_is_decided_in_this_method": true, "net_moment_μB_per_formula_unit": 3.0, "formation_energy_with_spin_orbit_eV_per_atom": -2.616, "band_gap_with_spin_orbit_eV": 0.0, "states_at_fermi_level_with_spin_orbit_per_eV_per_atom": 0.5, "dimensions_of_bonding": 3, "is_polar": false, "nearest_neighbours_Å": {"Ru–O": 1.98, "Am–O": 2.23, "Ba–O": 2.98}, "neighbours": {"Ba": "12 O at 2.98 Å [BaO₁₂ cuboctahedron]", "Am": "6 O at 2.23 Å [AmO₆ octahedron]", "Ru": "6 O at 1.98 Å [RuO₆ octahedron]", "O": "1 Ru at 1.98 Å, 1 Am at 2.23 Å and 4 Ba at 2.98 Å"}, "shortest_distances_of_other_pairs_Å": {"Ba–Am": 3.64, "Ba–Ru": 3.64}, "lowest_mixture_of_other_formulas": [{"formula": "Ba3AmRu2O9", "space_group": "P6_3/mmc", "share_of_atoms": 0.75, "formation_energy_eV_per_atom": -2.403, "structure_is_by_analogy": true}, {"formula": "BaAmO3", "space_group": "R-3c", "share_of_atoms": 0.25, "formation_energy_eV_per_atom": -3.08, "structure_is_by_analogy": true}], "energy_above_that_mixture_meV_per_atom": -9}, "structure": {"cell": {"a": 8.412}, "sites": [["Ba", "8c", 0.25, 0.25, 0.25], ["Am", "4a", 0, 0, 0], ["Ru", "4b", 0.5, 0.5, 0.5], ["O", "24e", 0.2651, 0, 0]], "relaxed_in": "r²SCAN", "before_relaxation": {"source": "a guess, made by putting other elements into another crystal's structure, with its cell estimated from like compounds, by learned potentials and a fit to DFT's volumes", "space_group": "R-3", "cell": {"a": 5.979, "c": 14.498}, "sites": [["Ba", "6c", 0, 0, 0.2504], ["Am", "3a", 0, 0, 0], ["Ru", "3b", 0, 0, 0.5], ["O", "18f", 0.0254, 0.489, 0.2442]]}}, "notes_on_the_results": {"notes": ["The crystal's relaxation began in space group R-3 with 10 atoms in the primitive cell, and ended within 0.03 Å of the higher symmetry of space group Fm-3m.", "Through its 12 O, Ba shares faces with 6 Ba, 4 Am and 4 Ru, and corners with 12 Ba. Through its 6 O, Am shares faces with 8 Ba, and corners with 6 Ru. Through its 6 O, Ru shares faces with 8 Ba, and corners with 6 Am.", "The formation energy is relative to bcc Ba, distorted double hcp Am (antiferromagnetic in r²SCAN, unlike the real metal), hcp Ru and O₂ molecules.", "Another structure of this formula, one built by analogy with a form of Ba₂GdRuO₆, in space group C2/m, lies 2 meV per atom above the crystal, which counts as a tie, and has nearly the same volume.", "The relaxed crystal is itself among the listed phases, one built by analogy with a form of Ba₂EuRuO₆.", "The starting structure's symmetry leaves electrons in a partly filled degenerate level, so strains that split it were tried too, and led to this state.", "A distortion to a lower symmetry strains the crystal by up to 1.1% and shifts atoms by up to 0.01 Å, which is averaged out in the structure that is given. Before that averaging, Am has 6 O (2 at 2.20 and 4 at 2.25 Å).", "It has no gap, as the valence and conduction bands overlap, by at least 0.28 eV. r²SCAN puts the filled 5f levels of americium too high and the empty ones too low, which can close a gap, and then makes its magnetic order unreliable.", "With spin–orbit coupling it has no gap, as the valence and conduction bands, of both spins together, overlap by at least 0.24 eV. Without it there is none, as they overlap by at least 0.28 eV. The two overlaps come from different k-points, so a change in them needn't all be the coupling's. Spin–orbit coupling's change in the states at the Fermi level is so large that it may come from a sharp peak in the density of states, and is then unreliable."]}, "run_times": {"relaxation_and_ground_state": ["r²SCAN single point, 9 runs (10 atoms, spin-polarised): from 30 s to 3.1 min (both of those: 98 k-points, light settings) on 4 vCPUs (Intel Xeon), summing to 12 min.", "r²SCAN single point, 13 runs (spin-polarised, light settings): from 12 s (20 atoms, 72 k-points) to 6.8 min (40 atoms, 32 k-points) on 16 vCPUs, summing to 18 min.", "r²SCAN relaxation, 5 runs (spin-polarised): from 44 s (10 atoms, 9×9×9 k-mesh, 2 steps) to 27 min (20 atoms, 75 k-points, 26 steps) on 16 vCPUs (Intel Xeon), summing to 40 min.", "r²SCAN relaxation (20 atoms, 140 k-points, spin-polarised, 26 steps): 84 min on 32 vCPUs (Intel Xeon).", "r²SCAN relaxation, with its SCF unconverged (20 atoms, 140 k-points, spin-polarised): 5.6 min on 16 vCPUs (Intel Xeon).", "r²SCAN single point with band energies, 5 runs (10 atoms, 9×9×9 k-mesh, spin-polarised): from 71 s (bands at 722 k-points) to 1.9 min (bands at 83 k-points) on 16 vCPUs, summing to 8.2 min.", "r²SCAN single point with density of states (10 atoms, 5×5×5 k-mesh, 10×10×10 k-mesh for the density of states, spin-polarised): 43 s on 16 vCPUs (Intel Xeon).", "r²SCAN+SOC single point with density of states (10 atoms, 5×5×5 k-mesh, 10×10×10 k-mesh for the density of states): 2.2 min on 16 vCPUs (AMD EPYC).", "r²SCAN+SOC single point with band energies (10 atoms, 5×5×5 k-mesh, bands at 20 k-points): 59 s on 16 vCPUs (AMD EPYC).", "Together these used 65 vCPU-hours."]}}